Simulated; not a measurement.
{"formula": "MoNi3Zn2", "space_group": "P4/mmm", "property": "optical response and colour of a metal", "method": {"name": "r²SCAN", "program": "dft", "known_error": "In our tests on 21 metals, its reflectance near 633 nm missed the measured one by 4 percentage points in the median, but by 19 to 28 in copper, TiN and AuAl₂, and in an earlier test by 38 in VN."}, "notes": ["The spectrum is that of independent particles, without local fields or spin–orbit coupling. The free electrons' damping isn't calculated, but taken as 0.1 eV. The transitions between bands are smeared by 0.1 eV, and their lifetimes, which would smooth peaks and dips, are left out.", "A reflectance is a flat surface's at normal incidence, and the colour is that of its mirror reflection in daylight. They and ε are means over polarisations. The film is free-standing and has that mean ε, and the sunlight is AM1.5G. The sphere is far smaller than the wavelength, and a value for a range is a mean over photon energy.", "The lowest plasmon is taken as the first energy at which ε₁ rises through zero with an ε₂ under 2, or under 5 if that zero is sharp. The strongest peak of energy loss can lie far higher. Over 8 eV ε₁ often grazes zero, so the plasmon can be many eV wide, and another zero could have counted. Its energy hasn't been tested against measurement."], "values": {"unscreened_plasma_energy_of_free_electrons_eV": 5.21, "least_unscreened_plasma_energy_over_polarisations_eV": 4.86, "polarisation_of_plasmon_and_onset": "none, as they are those of the mean ε", "lowest_plasmon_eV": 13.43, "interband_onset_eV": null, "reflectance_percent": {"450 nm": 52, "550 nm": 60, "633 nm": 63, "650 nm": 62}, "permittivity_at_633_nm": {"ε1": -7.0, "ε2": 24}, "interband_ε2": {"0.5 eV": 69, "0.75 eV": 55, "1 eV": 46, "1.25 eV": 32, "1.5 eV": 28, "2 eV": 23, "3 eV": 15, "5 eV": 9.4}, "plasmonic_quality_−ε1/ε2_at_633_nm": 0.29, "colour_CIELAB": {"L*": 81, "a*": 1, "b*": 7, "C*": 7}, "sunlight_absorbed_by_an_opaque_piece_percent": 36, "daylight_through_a_10_nm_film_percent": 22, "width_of_hyperbolic_range_eV": 0.0, "absorption_of_a_small_sphere_in_water_um2_per_um3": {"400 to 700 nm": 15, "700 to 1350 nm": 4.3}, "mean_interband_ε2_from_800_to_2500_nm": 43}, "structure": {"cell": {"a": 2.652, "c": 10.235}, "sites": [["Mo", "1a", 0, 0, 0], ["Ni", "1d", 0.5, 0.5, 0.5], ["Ni", "2h", 0.5, 0.5, 0.1782], ["Zn", "2g", 0, 0, 0.3404]], "relaxed_in": "r²SCAN", "starting_structure": "a calculated one from the Alexandria database"}, "ground_state": {"method": "r²SCAN", "program": "dft", "energy_above_hull_meV_per_atom": 17, "magnetic_order": "none"}, "notes_on_the_results": {"notes": ["The free electrons' plasma energy is 5.21 eV (5.4 across c and 4.9 along c). The mean ε₁ first rises through zero at 3.95 eV, but with an ε₂ of 13 that is too damped to count as a plasmon. The lowest zero that is sharp, or has little loss, is the plasmon at 13.43 eV.", "Up to 8 eV, the mean ε₂ of the transitions between bands has a local peak of 16 at 4.3 eV. It is already over 1 at 0.3 eV, the lowest energy that is looked at, so no onset is given. A clear window, in which it stays under 1 just above the plasmon, is looked for only where the plasmon lies under 5 eV.", "The absorption of a small sphere of it in water has no strong, clear peak between 0.5 and 5 eV, but rises to 56 μm² per μm³ by 5 eV. The sphere's plasmon needs ε₁ near −3.5 and a small ε₂.", "From 3.76 eV to 4.09 eV, ε₁ is negative for one polarisation and positive for another, and that is the widest of several such stretches. But to count as hyperbolic it has to be larger in size than ε₂ in both, and no such range is 0.05 eV wide. Within that stretch it comes nearest at 3.96 eV, where ε is 1.3 + 14i across c and −2.4 + 11i along c."]}, "run_times": {"this_property": ["r²SCAN single point with independent-particle optics (6 atoms, 768 k-points, 192-point k-mesh for the optics, 92 bands, k·p interpolation between the k-points): 59 s on 4 vCPUs (AMD EPYC)."]}}